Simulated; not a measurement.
{"formula": "Nb3SI3Cl4", "space_group": "P3m1", "property": "effective masses", "method": {"name": "r²SCAN+rVV10 without spin–orbit coupling or phonons, as the bare bands' conductivity masses, averaged over each edge's carriers at 300 K", "program": "The DFT code and BoltzTraP2 26.3.1", "known_error": "We have no test on bands as narrow as its holes', whose masses depend strongly on the functional, and whose real carriers often hop as small polarons, while in our tests the electrons' masses of 12 semiconductors were 8% off HSE06's."}, "notes": ["A carrier's mass is the harmonic mean over directions.", "The distance to the next band is the least at one k-point, among the states within 0.1 eV of the edge.", "Spin–orbit coupling on its heavy atoms can change the masses markedly.", "Coordinates of k are in the reciprocal axes of the conventional cell.", "The remaining notes are on the crystal's structure and ground state.", "With spin–orbit coupling a gap in r²SCAN+rVV10 is usually too narrow, so it needn't be nearer the real one than the gap without."], "caution": "Some of these results are doubtful; see the notes after them.", "values": {"electron_mass_mₑ": 2.6, "electron_masses_by_direction_mₑ": {"in the ab plane": 3.6, "along c": 1.7}, "electron_density_of_states_mass_mₑ": 7.5, "effective_density_of_conduction_states_at_300_K_per_cm3": 5.1e+20, "conduction_bottom_at": "M", "distance_to_the_next_conduction_band_eV": 0.7, "hole_mass_mₑ": 6.1, "hole_masses_by_direction_mₑ": {"in the ab plane": 4.6, "along c": 17}, "hole_density_of_states_mass_mₑ": 16, "effective_density_of_valence_states_at_300_K_per_cm3": 1.6e+21, "valence_top_at": "near k = (0.12, 0.12, 0)", "distance_to_the_next_valence_band_eV": 0.0}, "structure": {"cell": {"a": 7.236, "c": 6.348}, "sites": [["Nb", "3d", 0.132, 0.868, 0], ["S", "1a", 0, 0, 0.2707], ["I", "3d", 0.5029, 0.4971, 0.2569], ["Cl", "1b", "1/3", "2/3", 0.8104], ["Cl", "3d", 0.8371, 0.1629, 0.756]], "relaxed_in": "r²SCAN+rVV10", "starting_structure": "a calculated one, made by putting other elements into a structure from the Materials Project or the Crystallography Open Database and relaxing it with the learned potential PET-OMat"}, "ground_state": {"method": "r²SCAN+rVV10", "program": "dft", "energy_above_hull_meV_per_atom": 34, "magnetic_order": "none"}, "notes_on_the_results": {"notes": ["HSE06 puts the valence top at Γ, so the holes' masses may differ from these.", "The remaining notes are on the crystal's structure and ground state.", "At its size, the gap in r²SCAN+rVV10 is typically 20 to 40% too narrow, by our tests, and can be under half the real one."]}, "run_times": {"this_property": ["r²SCAN+rVV10 single point with band energies, 2 runs (11 atoms, 48 k-points): 14 s (bands at 1 k-point) and 25 s (bands at 27 k-points) on 4 vCPUs (Intel Xeon).", "r²SCAN+rVV10 single point with band energies, 5 runs (11 atoms, 48 k-points): from 11 s (bands at 48 k-points) to 69 s (bands at 320 k-points) on 16 vCPUs, summing to 2.6 min.", "BoltzTraP2, band interpolation and Boltzmann transport (11 atoms, 5 bands, 462 irreducible k-points): 13 s on 4 vCPUs (AMD EPYC).", "Together these used 46 vCPU-minutes."]}}